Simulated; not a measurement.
{"formula": "Ca2MgIn3", "space_group": "Fmmm", "property": "Bader charges", "method": {"name": "r²SCAN, with Bader's analysis of the density", "program": "our DFT code", "known_error": "In our tests on over 100 crystals, our DFT code's and VASP's mean charges of an element differed by 0.01 e in the median, and by about 0.3 e at most, in perchlorates, where our DFT code's match a calculation with all the electrons."}, "notes": ["Sites are numbered by element in the order of the structure's list, and are given only where an element's atoms differ by 0.05 e or more.", "A Bader charge is not an oxidation state: in a salt it's usually smaller, and in an alloy it also counts how the atoms share the space.", "Our own script averages the atoms' charges, and gives any maximum of the density on a bond between two like atoms of a non-metal or metalloid to those atoms.", "Electrons between the atoms, as in an electride, count as an atom's unless the density has a maximum there."], "structure": {"cell": {"a": 7.478, "b": 9.97, "c": 17.287}, "sites": [["Ca", "8f", 0.25, 0.25, 0.25], ["Ca", "8g", 0.249, 0, 0], ["Mg", "8i", 0, 0, 0.3326], ["In", "8i", 0, 0, 0.1681], ["In", "16m", 0, 0.2491, 0.4158]], "relaxed_in": "r²SCAN", "starting_structure": "a calculated one from the Alexandria database"}, "values": {"mean_charges_e": {"Ca": 1.32, "Mg": 1.22, "In": -1.29}, "charges_of_unlike_sites_e": {"In1": -1.45, "In2": -1.21}, "mean_basin_volumes_Å3": {"Ca": 15.8, "Mg": 11.0, "In": 39.5}}, "ground_state": {"method": "r²SCAN", "program": "our DFT code", "energy_above_hull_meV_per_atom": 37, "magnetic_order": "none"}, "run_times": {"this_property": ["Our DFT code, r²SCAN single point with Bader charges (12 atoms, 297 k-points): 12 s on 16 vCPUs (AMD EPYC)."]}}